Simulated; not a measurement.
{"formula": "PbNi(SeO3)2", "space_group": "Cmc2_1", "property": "relaxed structure and formation energy", "method": {"name": "r²SCAN+U (U = 2.4 eV on Ni)", "program": "dft", "known_error": "On oxides and halides with a U in our tests, it missed measured formation enthalpies by 0.03 eV per atom and volumes by 1% on average. Its competing phases and elements may have used one too. Put on one zero, their energies agreed within 0.13 meV per atom in nine of ten, but about one magnetic run in fifty ended in another state."}, "notes": ["A learned potential took the relaxation's first steps, and DFT finished it. No distortion of lower symmetry was looked for, except any that an order of spins or orbitals brings, so the crystal may be unstable against one.", "The values with spin–orbit coupling rest on a further run, with no atom moved and the spins started along c. All the others leave it out. In our tests on four compounds of Pb, formation energies lay 0.12 eV per atom below measured enthalpies on average without the coupling, and 0.03 below with it.", "The hull is built from a list of measured and predicted phases of these elements, in the same method. Most of those were relaxed by a learned potential and then loosely by DFT, which in a few left the potential's cell as it was.", "The energies of the metals with a U, and of O₂, F₂ and Cl₂, each have a shift that is fitted to measured formation enthalpies.", "A label such as Se1 counts that element's sites, in the structure's order.", "The formation energy is relative to fcc Pb, Ni's fitted energy, trigonal Se and O₂'s fitted energy.", "A real form can lie above another if it is made at high pressure or temperature. DFT can also misrank two forms, as r²SCAN puts rutile above anatase, and hcp Co above bcc.", "Its gap is called direct or indirect in the zone of the magnetic cell, which is twice as large as the crystal's primitive cell and folds its bands.", "In our tests on oxides of divalent Mn or Ni, the gap in r²SCAN with a U was mostly too narrow, by up to 1.8 eV.", "With spin–orbit coupling a gap in r²SCAN+U is usually too narrow, so it needn't be nearer the real one than the gap without.", "r²SCAN+U can choose the wrong magnetic order, or give one to a crystal that really has none."], "caution": "Some of these results are doubtful; see the notes after them.", "structure": {"cell": {"a": 5.479, "b": 9.211, "c": 11.519}, "sites": [["Pb", "4a", 0, 0.1727, 0], ["Ni", "4a", 0, 0.1665, 0.3164], ["Se", "4a", 0, 0.1693, 0.6607], ["Se", "4a", 0, 0.4864, 0.853], ["O", "4a", 0, 0.0633, 0.7814], ["O", "4a", 0, 0.35, 0.4208], ["O", "8b", 0.2286, 0.3962, 0.9266], ["O", "8b", 0.2477, 0.2791, 0.6849]], "relaxed_in": "r²SCAN+U (U = 2.4 eV on Ni)", "before_relaxation": {"source": "a measured one from the Crystallography Open Database", "space_group": "Cmc2_1", "cell": {"a": 5.471, "b": 9.196, "c": 11.444}, "sites": [["Pb", "4a", 0, 0.1704, 0], ["Ni", "4a", 0, 0.1663, 0.3166], ["Se", "4a", 0, 0.1701, 0.6598], ["Se", "4a", 0, 0.4867, 0.8539], ["O", "4a", 0, 0.0626, 0.7793], ["O", "4a", 0, 0.3484, 0.4215], ["O", "8b", 0.2272, 0.3975, 0.9275], ["O", "8b", 0.2457, 0.2795, 0.685]]}}, "values": {"formation_energy_eV_per_atom": -1.15, "energy_above_hull_meV_per_atom": 6, "band_gap_eV": 3.84, "gap_is_direct": false, "least_direct_gap_eV": 3.87, "density_g_per_cm3": 5.94, "volume_Å3_per_atom": 14.54, "magnetic_order": "antiferromagnetic", "kind_of_order_is_decided_in_this_method": true, "net_moment_μB_per_formula_unit": 0.0, "formation_energy_with_spin_orbit_eV_per_atom": -1.113, "band_gap_with_spin_orbit_eV": 3.59, "dimensions_of_bonding": 3, "is_polar": true, "nearest_neighbours_Å": {"Se–O": 1.7, "Ni–O": 2.04, "Pb–O": 2.55}, "neighbours": {"Pb": "7 O at 2.55 to 2.90 Å [2 more O at 3.07 Å]", "Ni": "6 O at 2.04 to 2.16 Å [NiO₆ octahedron, angles 81 to 103°]", "Se1 and Se2": "3 O at 1.70 to 1.73 Å [SeO₃ trigonal pyramid]", "O1, O3 and O4": "1 Se at 1.70 to 1.73 Å, 1 Ni at 2.04 to 2.16 Å (Se–O–Ni 111 to 141°) and 1 Pb at 2.55 to 2.71 Å", "O2": "1 Se at 1.70 Å, 1 Ni at 2.07 Å (Se–O–Ni 117°) and 2 Pb at 2.90 Å"}, "shortest_distances_of_other_pairs_Å": {"Pb–Ni": 3.65}, "lowest_mixture_of_other_formulas": [{"formula": "NiSeO3", "space_group": "C2/c", "share_of_atoms": 0.5, "formation_energy_eV_per_atom": -1.089, "structure_is_from": "the Materials Project"}, {"formula": "PbSeO3", "space_group": "P2_1/m", "share_of_atoms": 0.5, "formation_energy_eV_per_atom": -1.206, "structure_is_from": "the Materials Project"}], "energy_above_that_mixture_meV_per_atom": -2}, "measured": ["Measured at an unlisted temperature: a = 5.471 Å, b = 9.196 Å and c = 11.444 Å (Kovrugin et al., Inorganic Chemistry, 2015; COD 4342418). The relaxed volume is 1.0% larger. In the measured cell, the relaxed fractional coordinates put every atom within 0.03 Å of its measured place.", "Measured on PbNi(SeO3)2 (β, orthorhombic): density 5.996 g/cm³ (single crystal, calculated from X-ray cell).", "Measured: volume 14.40 Å³/atom (293 K, diffraction)."], "notes_on_the_results": {"notes": ["Through its 7 O, Pb shares edges with 3 Ni and 1 Se, and corners with 2 Pb, 1 Ni and 5 Se. Through its 6 O, Ni shares edges with 3 Pb, and corners with 1 Pb and 6 Se. Through its 3 O, Se1 shares corners with 3 Pb and 3 Ni. Through its 3 O, Se2 shares an edge with 1 Pb, and corners with 2 Pb and 3 Ni.", "The crystal lies 6 meV per atom above another structure of this formula, a measured one (COD 4342415) in space group Pnma. That structure has a formation energy of −1.156 eV per atom and 13.8 Å³ per atom, and is listed with 40 atoms in its primitive cell. On its own mesh of k-points, that structure's gap is 3.7 eV in r²SCAN+U (a full calculation may find another magnetic order, and a gap that differs by about 1 eV).", "The relaxed crystal is itself among the listed phases, and the Materials Project or the COD lists a sample in its space group.", "Occupations of the d shells' natural orbitals, out of 1 for each spin, with U = 2.4 eV on Ni: Ni, majority 1.00 × 3, 0.99 × 2 and minority 1.00 × 2, 0.99, 0.14, 0.13.", "Its band edges weren't searched for again with spin–orbit coupling, so its gap with that may be too wide."]}, "run_times": {"relaxation_and_ground_state": ["r²SCAN+U single point, 7 runs (20 atoms): from 18 s (30 k-points, light settings) to 70 s (30 k-points, spin-polarised) on 4 vCPUs, summing to 4.3 min.", "r²SCAN+U single point, 7 runs (40 atoms, spin-polarised, light settings): from 15 s (15 k-points) to 34 s (32 k-points) on 16 vCPUs (AMD EPYC), summing to 2.8 min.", "r²SCAN+U relaxation, 3 runs (spin-polarised): from 33 s (20 atoms, 30 k-points, 9 steps) to 89 s (40 atoms, 72 k-points, 3 steps) on 16 vCPUs (AMD EPYC), summing to 2.7 min.", "r²SCAN+U single point with band energies, 4 runs (40 atoms, spin-polarised): from 27 s (12 k-points, bands at 14 k-points) to 2.0 min (72 k-points, bands at 59 k-points) on 16 vCPUs (AMD EPYC), summing to 5.8 min.", "r²SCAN+U+SOC single point with band energies (40 atoms, 12 k-points, bands at 14 k-points): 9.9 min on 16 vCPUs (AMD EPYC).", "Together these used 5.9 vCPU-hours."]}}